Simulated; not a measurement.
{"formula": "Ba2La4As3N2", "space_group": "I4/mmm", "property": "relaxed structure and formation energy", "method": {"name": "r²SCAN+rVV10", "program": "dft"}, "notes": ["A learned potential took the relaxation's first steps, and DFT finished it. No distortion of lower symmetry was looked for, except any that an order of spins or orbitals brings, so the crystal may be unstable against one.", "The hull is built from a list of measured and predicted phases of these elements, in the same method. Most of those were relaxed by a learned potential and then loosely by DFT, which in a few left the potential's cell as it was.", "The states at the Fermi level are averaged over about 0.1 eV.", "A label such as As1 counts that element's sites, in the structure's order.", "Our list of phases has no other structure of this formula, so none was compared."], "structure": {"cell": {"a": 4.897, "c": 25.691}, "sites": [["Ba", "4e", 0, 0, 0.3014], ["La", "8g", 0, 0.5, 0.0804], ["As", "2a", 0, 0, 0], ["As", "4e", 0, 0, 0.1662], ["N", "4e", 0, 0, 0.4048]], "relaxed_in": "r²SCAN+rVV10", "before_relaxation": {"source": "a calculated one from the Alexandria database", "space_group": "I4/mmm", "cell": {"a": 4.925, "c": 25.961}, "sites": [["Ba", "4e", 0, 0, 0.3018], ["La", "8g", 0, 0.5, 0.0802], ["As", "2a", 0, 0, 0], ["As", "4e", 0, 0, 0.1655], ["N", "4e", 0, 0, 0.4059]]}}, "values": {"formation_energy_eV_per_atom": -1.496, "energy_above_hull_meV_per_atom": 64, "cohesive_energy_eV_per_atom": 5.15, "band_gap_eV": 0.0, "states_at_fermi_level_per_eV_per_atom": 0.27, "unenhanced_sommerfeld_coefficient_mJ_per_K2_per_mol_of_atoms": 0.64, "density_g_per_cm3": 5.84, "volume_Å3_per_atom": 28.0, "magnetic_order": "none", "dimensions_of_bonding": 3, "is_polar": false, "nearest_neighbours_Å": {"La–N": 2.48, "Ba–N": 2.66, "La–As": 3.2}, "neighbours": {"Ba": "1 N at 2.66 Å and 5 As (1 at 3.48 and 4 at 3.56 Å) [BaNAs₅ octahedron, angles 76 to 104°]", "La": "2 N at 2.48 Å (162° apart), 4 As (2 at 3.20 and 2 at 3.29 Å) and 4 La at 3.46 Å [LaN₂As₄ octahedron, angles 82 to 100°]", "As1": "8 La at 3.20 Å", "As2": "4 La at 3.29 Å and 5 Ba (1 at 3.48 and 4 at 3.56 Å)", "N": "4 La at 2.48 Å and 1 Ba at 2.66 Å"}, "shortest_distances_of_other_pairs_Å": {"Ba–La": 3.9}, "lowest_mixture_of_other_formulas": [{"formula": "LaN", "space_group": "I4mm", "share_of_atoms": 0.364, "formation_energy_eV_per_atom": -1.593, "structure_is_from": "our own calculations"}, {"formula": "Ba3LaAs3", "space_group": "R3c", "share_of_atoms": 0.318, "formation_energy_eV_per_atom": -1.512, "structure_is_from": "our own calculations"}, {"formula": "LaAs", "space_group": "Fm-3m", "share_of_atoms": 0.273, "formation_energy_eV_per_atom": -1.834, "structure_is_from": "the Materials Project"}, {"formula": "Ba", "share_of_atoms": 0.045}], "energy_above_that_mixture_meV_per_atom": 64}, "notes_on_the_results": {"notes": ["Through its 5 As and 1 N, Ba shares faces with 4 La, edges with 8 Ba, and corners with 4 Ba (Ba–As–Ba 153°) and 12 La. Through its 4 As and 2 N, La shares faces with 2 Ba and 4 La, edges with 3 La, and corners with 6 Ba and 8 La (La–N/As–La 115 to 180°).", "The formation energy is relative to bcc Ba, double hcp La, grey As and N₂ molecules.", "The LaN in the mixture lies 10 meV per atom below a measured form, which is in space group Fm-3m (COD 1537959).", "No lower state came from starting with parallel spins."], "on_the_method": {"known_error": "On compounds with a large volume per atom in our tests, it missed measured formation enthalpies by 0.06 eV per atom and volumes by 1.7% on average. Its competing phases and elements may have used any of our builds. Put on one zero, their energies agreed within 0.13 meV per atom in nine of ten, but about one magnetic run in fifty ended in another state."}}, "run_times": {"relaxation_and_ground_state": ["The learned potential PET-MAD, first guess at the structure, which DFT may not use (11 atoms): 13 s on 4 vCPUs (AMD EPYC).", "r²SCAN+rVV10 single point, 5 runs (11 atoms): from 16 s (100 k-points, light settings) to 35 s (100 k-points, spin-polarised, light settings) on 4 vCPUs (Intel Xeon), summing to 2.4 min.", "r²SCAN+rVV10 relaxation (11 atoms, 128 k-points, 5 steps): 15 s on 16 vCPUs (Intel Xeon).", "r²SCAN+rVV10 single point with band energies (11 atoms, 144 k-points, bands at 91 k-points): 22 s on 16 vCPUs (Intel Xeon).", "Together these used 20 vCPU-minutes."]}}